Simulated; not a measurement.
{"formula": "CaGa2Br8", "space_group": "C2/m", "property": "Bader charges", "method": {"name": "r²SCAN+rVV10, with Bader's analysis of the density", "program": "our DFT code", "known_error": "In our tests on over 100 crystals, our DFT code's and VASP's mean charges of an element differed by 0.01 e in the median, and by about 0.3 e at most, in perchlorates, where our DFT code's match a calculation with all the electrons."}, "notes": ["Sites are numbered by element in the order of the structure's list, and are given only where an element's atoms differ by 0.05 e or more.", "A Bader charge is not an oxidation state: in a salt it's usually smaller, and in an alloy it also counts how the atoms share the space.", "Our own script averages the atoms' charges, and gives any maximum of the density on a bond between two like atoms of a non-metal or metalloid to those atoms.", "The remaining notes are on the crystal's structure and ground state.", "The gap of a halide in r²SCAN+rVV10 is typically 25 to 35% too narrow, by our tests."], "caution": "The crystal's structure or ground state is in some doubt; see the notes after the results.", "values": {"mean_charges_e": {"Ca": 1.57, "Ga": 1.4, "Br": -0.55}, "charges_of_unlike_sites_e": {"Br1": -0.57, "Br2": -0.5, "Br3": -0.56}, "mean_basin_volumes_Å3": {"Ca": 13.9, "Ga": 12.6, "Br": 39.7}}, "structure": {"cell": {"a": 13.713, "b": 8.114, "c": 6.52, "beta": 95.29}, "sites": [["Ca", "2a", 0, 0, 0], ["Ga", "4i", 0.1838, 0, 0.6309], ["Br", "4i", 0.1805, 0, 0.269], ["Br", "4i", 0.3445, 0, 0.762], ["Br", "8j", 0.0949, 0.2288, 0.7417]], "relaxed_in": "r²SCAN+rVV10", "starting_structure": "a calculated one from the Open Quantum Materials Database"}, "ground_state": {"method": "r²SCAN+rVV10", "program": "our DFT code", "energy_above_hull_meV_per_atom": 6, "magnetic_order": "none"}, "notes_on_the_results": {"notes": ["The remaining notes are on the crystal's structure and ground state.", "The crystal's relaxation moved far from the starting structure.", "The crystal lies 6 meV per atom above another structure of this formula, one built by analogy with a form of CuGa₂Cl₈, in space group P2_1/c."]}, "run_times": {"this_property": ["Our DFT code, r²SCAN+rVV10 single point with Bader charges (11 atoms, 120 k-points): 7 s on 16 vCPUs (AMD EPYC)."]}}